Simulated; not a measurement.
{"formula": "NaNd3GeS7", "space_group": "P6_3", "property": "orbital make-up of the electronic states", "method": {"name": "r²SCAN, with Löwdin's projections of the states", "program": "our DFT code", "known_error": "In our tests on 61 crystals, our DFT code and VASP agreed within 0.05 eV on a centre and 1 point on a share nine times in ten, but another choice of orbitals often changes a share by 10 to 60% of itself, and typically moves a centre by 0.1 eV, or by 0.3 for an early metal's d and 0.7 for a metal's p."}, "notes": ["Our DFT code projects the states on free atoms' orbitals, made orthogonal by Löwdin's method, and our own script averages over energy, so counts and shares are approximate.", "A shell's centre is the mean energy of the middle 80% of its filled states, over all its element's atoms, and its marks are the means around their 10% and 90% points. Its count includes its share of the bonds, so a formally empty shell has one too.", "Energies are from the valence-band top, and states are counted down to −17 eV. A shell may have gaps between its marks, so its centre is a mean and needn't be a level. Weight in a distant band can pull a mark far out, and the centre too.", "The shares of the highest filled and the lowest empty state are means over any states that are degenerate with them. Those within 0.3 eV can differ, since a flatter band nearby can outweigh that state.", "The rest of the states lies in shells that aren't named, such as most elements' outer s, or in no orbital, as between the atoms. Most metals' empty p shells aren't projected on, so their neighbours' counts and shares take in part of that weight.", "The d shell of Nd is wide enough to take in part of the neighbours' states, so its weight in the filled states can be too high.", "The remaining notes are on the crystal's structure and ground state.", "Nd is calculated as trivalent, with its 4f electrons held in the core, so their moment and levels are left out. Its PAW file is pslibrary's, regenerated with an added f projector that was set by agreement with VASP.", "The gap in r²SCAN is usually too narrow, but the 4f levels that are left out, above all Pr's and Tb's, can really lie inside a wide gap, and make the real one narrower still."], "structure": {"cell": {"a": 10.282, "c": 5.846}, "sites": [["Na", "2a", 0, 0, 0], ["Nd", "6c", 0.127, 0.3603, 0.2702], ["Ge", "2b", "1/3", "2/3", 0.8542], ["S", "2b", "1/3", "2/3", 0.4806], ["S", "6c", 0.0915, 0.2576, 0.7482], ["S", "6c", 0.1075, 0.5874, 0.0082]], "relaxed_in": "r²SCAN", "starting_structure": "a calculated one from the Materials Project"}, "values": {"filled_shells": {"Nd 5d": {"electrons_per_atom": 1.7, "centre_eV": null, "lower_mark_eV": null, "upper_mark_eV": -0.9}, "Ge 4s": {"electrons_per_atom": 1.2, "centre_eV": -9.88, "lower_mark_eV": -13.9, "upper_mark_eV": -6.3}, "Ge 4p": {"electrons_per_atom": 2.1, "centre_eV": null, "lower_mark_eV": null, "upper_mark_eV": -2.5}, "S 3p": {"electrons_per_atom": 4.7, "centre_eV": -1.92, "lower_mark_eV": -4.0, "upper_mark_eV": -0.5}}, "shares_within_0.3_eV_of_the_valence_band_top_percent": {"S 3p": 93, "Nd 5d": 4, "the rest": 2}, "shares_within_0.3_eV_of_the_conduction_band_bottom_percent": {"Nd 5d": 68, "S 3p": 14, "Ge 4s": 7, "Ge 4p": 2, "the rest": 10}, "shares_of_the_highest_filled_state_percent": {"S 3p": 95, "Nd 5d": 3, "the rest": 2}, "shares_of_the_lowest_empty_state_percent": {"Nd 5d": 82, "S 3p": 5, "Ge 4p": 3, "the rest": 11}}, "ground_state": {"method": "r²SCAN", "program": "our DFT code", "energy_above_hull_meV_per_atom": 3, "magnetic_order_without_4f_moments": "none"}, "notes_on_the_results": {"notes": ["Part of Nd 5d lies far down, among the s bands, which pull its lower mark down to −10.9 eV, and can pull its centre too, which comes out at −3.00 eV, so neither is given as a value.", "Part of Ge 4p lies far down, among the s bands, which pull its lower mark down to −12.3 eV, and can pull its centre too, which comes out at −6.32 eV, so neither is given as a value."]}, "run_times": {"this_property": ["Our DFT code, r²SCAN single point with density of states (24 atoms, 45 k-points, 490-point k-mesh for the density of states): 1.7 min on 16 vCPUs (AMD EPYC)."]}}